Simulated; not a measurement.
{"material": "amorphous Hf₃₁Zr₂₉La₂₁Ti₁₉ oxide", "nominal_atomic_percent": {"Hf": 10.71, "La": 7.25, "O": 65.46, "Ti": 6.56, "Zr": 10.02}, "how_its_cells_were_made": "The learned potential PET-MAD-S 1.6 cooled 6 melts of about 100 atoms (starting temperature 4300 to 4500 K) at 94 to 99 K/ps, with its pressure corrected to DFT's, to 45% of their starting temperature, and then to 300 K in a few ps. VASP, in r²SCAN+rVV10 without spin, then relaxed each glass's atoms and volume at 0 K. Springs kept the hot anions from pairing. So fast a quench leaves more disorder than a real glass has, and the composition may really crystallise or unmix.", "cell": "Number 6 of 6. One cell's values scatter about the glass's.", "atoms_in_the_cell": {"Hf": 10, "La": 8, "O": 64, "Ti": 6, "Zr": 10}, "structure": {"method": "A learned potential's quench, last relaxed in r²SCAN+rVV10 by our DFT code.", "cubic_cell_side_angstrom": 10.844, "positions_angstrom": {"Hf": [[5.22, 2.62, 2.54], [3.06, 10.74, 8.77], [10.57, 10.18, 3.21], [0.58, 5.74, 10.31], [3.51, 7.05, 7.74], [8.8, 2.11, 3.73], [0.5, 1.22, 5.96], [7.94, 7.66, 2.72], [10.59, 4.26, 5.2], [5.26, 8.16, 5.24]], "La": [[2.32, 3.37, 8.41], [4.52, 1.05, 5.63], [9.73, 7.37, 5.69], [5.05, 9.91, 2.09], [6.7, 9.31, 8.3], [5.73, 1.94, 10.03], [3.36, 5.02, 4.6], [5.87, 5.77, 10.83]], "O": [[7.08, 3.7, 0.27], [3.94, 9.35, 4.29], [8.59, 2.63, 8.32], [1.39, 9.84, 9.81], [1.24, 3.21, 6.01], [4.6, 4.55, 2.24], [7.3, 5.79, 2.02], [9.78, 5.22, 6.72], [1.5, 7.37, 0.65], [10.22, 7.2, 9.43], [1.5, 2.23, 1.35], [7.37, 7.62, 10.03], [3.72, 9.79, 0.04], [0.01, 0.78, 7.81], [4.98, 0.09, 8.67], [0.55, 5.87, 4.33], [7.6, 0.31, 9.92], [7.24, 4.08, 6.07], [2.4, 4.77, 10.43], [2.35, 3.25, 3.41], [3.97, 5.08, 7.09], [5.36, 7.67, 7.2], [5.91, 2.43, 7.38], [6.57, 8.84, 3.79], [0.55, 8.75, 6.51], [9.52, 2.48, 5.7], [1.51, 10.69, 2.11], [4.49, 7.65, 1.41], [1.68, 6.8, 8.63], [5.41, 6.24, 4.55], [8.07, 6.45, 4.39], [0.11, 1.52, 3.67], [3.97, 1.08, 3.19], [4.11, 2.61, 0.82], [4.2, 7.17, 9.66], [0.27, 4.32, 8.86], [2.79, 9.05, 7.64], [0.42, 5.05, 1.47], [9.61, 7.27, 1.56], [9.52, 9.58, 9.02], [6.32, 1.06, 1.5], [1.89, 0.17, 4.85], [5.01, 3.28, 4.57], [9.96, 10.68, 5.23], [2.73, 1.18, 7.19], [8.57, 0.2, 3.1], [7.22, 1.39, 4.97], [10.07, 10.1, 1.14], [9.19, 8.75, 3.85], [7.15, 3.24, 3.0], [9.36, 4.12, 3.58], [2.3, 1.46, 9.81], [3.18, 7.29, 5.67], [8.04, 0.42, 7.2], [7.56, 9.2, 1.3], [0.93, 8.46, 3.61], [5.89, 10.06, 5.97], [4.87, 3.98, 9.19], [9.35, 5.02, 10.5], [9.98, 1.21, 10.36], [9.11, 2.27, 1.67], [2.53, 5.97, 2.58], [8.01, 8.62, 6.42], [7.04, 5.22, 8.48]], "Ti": [[7.66, 2.22, 6.65], [9.28, 0.63, 8.74], [0.9, 6.57, 2.45], [3.28, 8.02, 0.19], [1.97, 1.48, 3.03], [5.7, 4.34, 7.61]], "Zr": [[8.33, 0.48, 0.98], [2.11, 8.96, 5.14], [7.89, 10.14, 5.13], [9.05, 4.54, 8.55], [9.02, 8.34, 10.74], [0.61, 8.59, 8.49], [0.92, 0.58, 0.26], [8.63, 4.25, 1.41], [2.68, 4.03, 1.42], [6.85, 4.88, 4.23]]}}, "density": {"method": "The volume that VASP's r²SCAN+rVV10 gave after the learned potential's quench.", "known_error": "It was 4% from the measured density (root mean square) in 45 oxide glasses and dense films.", "g_per_cm3": 6.67}, "thermal_conductivity": {"method": "Calculated by the harmonic theory of Allen and Feldman, in r²SCAN+rVV10 without spin, by our plane-wave PAW DFT code. That relaxed the cell's atoms again at its volume, to 0.003 eV/Å, and found its force constants by perturbation theory, at 500 eV and Γ. They were interpolated to 4×4×4 wavevectors, with the long-ranged forces of the Born charges. A mode's diffusivity sums its couplings to the others by the heat flux, and we gave that sum's delta function a Gaussian's standard deviation of 1.1 meV, which is four spacings of the lower half of the modes. The modes have Bose–Einstein statistics, and the structure is frozen at every temperature. Anharmonicity, the long free paths of sound waves, any electrons' heat and a film's interfaces are left out.", "known_error": "It usually reads low, and it failed its check on films. For about 55 bulk oxide glasses at room temperature, it gave a median 0.8 of the measured value, and 0.65 to 1.1 for eight in ten. About a quarter of those were measured as diffusivities, which we multiplied by our own heat capacities. For 19 oxide and nitride films the median was 0.8 too, but that range was 0.5 to 1.6, and it predicted the changes between one laboratory's films no better than assuming none. In–Zn and In–Ga–Zn oxides read 0.45 to 0.75, and no oxide of Hf or Zr could be checked. Other temperatures are nearly unchecked, and the cold values can be much lower still, as Si₃N₄'s was at 100 K.", "at_300_k_w_per_m_k": 0.821, "along_x_y_and_z_at_300_k_w_per_m_k": [0.817, 0.814, 0.831], "by_temperature_w_per_m_k": {"100 K": 0.406, "150 K": 0.562, "200 K": 0.679, "250 K": 0.762, "300 K": 0.821, "400 K": 0.893, "500 K": 0.933, "600 K": 0.956}}, "dielectric_response": {"method": "Perturbation theory in r²SCAN+rVV10 by our DFT code, on a shifted 2×2×2 mesh, with the ions' part from the harmonic modes at Γ. One soft mode can dominate that part in a cell.", "known_error": "These weren't themselves checked against measurements. In 356 oxide cells both constants were a median 2% above those of a method in VASP, whose static constant erred by about 25% against measured oxides. That one was 1.6 to 1.8 times too high for five of nine films with much La or Zr, and only 0.4 to 0.6 of the four highest measured constants, those of Nb₂O₅, SrTa₂O₆, LaLuO₃ and a bismuth borate.", "electronic_dielectric_constant": 4.58, "static_dielectric_constant": 25.8, "mean_born_charges_e": {"Hf": 4.88, "La": 4.35, "O": -2.54, "Ti": 4.71, "Zr": 5.07}}, "run_times": ["r²SCAN+rVV10 relaxation, perturbation theory with a field and Allen–Feldman sums in our DFT code (98 atoms): 745 s on 16 vCPUs (AMD EPYC)."]}